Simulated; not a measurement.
{"formula": "ScInS2", "space_group": "P6_3/mmc", "property": "infrared spectrum", "method": {"name": "r²SCAN, from the harmonic vibrations at Γ and the Born charges", "program": "dft", "known_error": "In our tests of r²SCAN on 200 measured infrared and Raman lines of 41 crystals, half of the frequencies were within 1.6% and nine in ten within 7%, soft ones worst, but no intensity was compared with a measurement."}, "notes": ["By symmetry, the optical modes are A1g + E1g + 2E2g, seen in Raman spectra alone; 2A2u + 2E1u, seen in infrared spectra alone; and 2B1g + 2B2u + 2E2u, seen in neither.", "Only a few kinds of bond are examined in naming a mode's motion, so it may also stretch others.", "The lines are at their harmonic, transverse frequencies. Stability away from Γ wasn't calculated. Intensities are areas, averaged over directions and for a mole of the formula as it's written. A relative one has the largest as 100, and is null where symmetry forbids the line. Brackets give the direction of the field that is absorbed. Only the main shares of the kinetic energy are given."], "values": {"infrared_active_lines": 4, "strongest_line_cm-1": 222, "its_intensity_km_per_mol": 1987, "total_intensity_km_per_mol": 3140, "highest_polar_longitudinal_frequency_cm-1": 367, "lines": [{"frequency_cm-1": 31, "symmetry": "E2g", "relative_intensity": null, "raman_active": true, "kinetic_energy": "In 100%"}, {"frequency_cm-1": 44, "symmetry": "E1u (⊥ c)", "relative_intensity": 7, "raman_active": false, "kinetic_energy": "In 49%, S 30%, Sc 22%"}, {"frequency_cm-1": 51, "symmetry": "E2u", "relative_intensity": null, "raman_active": false, "kinetic_energy": "S 55%, Sc 45%"}, {"frequency_cm-1": 58, "symmetry": "A2u (∥ c)", "relative_intensity": 26, "raman_active": false, "kinetic_energy": "S 48%, In 46%"}, {"frequency_cm-1": 102, "symmetry": "B1g", "relative_intensity": null, "raman_active": false, "kinetic_energy": "In 98%"}, {"frequency_cm-1": 112, "symmetry": "B2u", "relative_intensity": null, "raman_active": false, "kinetic_energy": "S 58%, Sc 42%"}, {"frequency_cm-1": 205, "symmetry": "E2g", "relative_intensity": null, "raman_active": true, "kinetic_energy": "S 100%"}, {"frequency_cm-1": 210, "symmetry": "E1g", "relative_intensity": null, "raman_active": true, "kinetic_energy": "S 100%"}, {"frequency_cm-1": 222, "symmetry": "E1u (⊥ c)", "relative_intensity": 100, "raman_active": false, "kinetic_energy": "Sc 58%, S 42%", "motion": "stretches Sc–S"}, {"frequency_cm-1": 225, "symmetry": "E2u", "relative_intensity": null, "raman_active": false, "kinetic_energy": "Sc 55%, S 45%", "motion": "stretches Sc–S"}, {"frequency_cm-1": 285, "symmetry": "A1g", "relative_intensity": null, "raman_active": true, "kinetic_energy": "S 100%"}, {"frequency_cm-1": 288, "symmetry": "B1g", "relative_intensity": null, "raman_active": false, "kinetic_energy": "S 98%"}, {"frequency_cm-1": 317, "symmetry": "A2u (∥ c)", "relative_intensity": 25, "raman_active": false, "kinetic_energy": "Sc 74%, S 23%", "motion": "stretches Sc–S"}, {"frequency_cm-1": 367, "symmetry": "B2u", "relative_intensity": null, "raman_active": false, "kinetic_energy": "Sc 58%, S 42%", "motion": "stretches Sc–S"}]}, "structure": {"cell": {"a": 3.738, "c": 14.89}, "sites": [["Sc", "2a", 0, 0, 0], ["In", "2c", "1/3", "2/3", 0.25], ["S", "4f", "1/3", "2/3", 0.5967]], "relaxed_in": "r²SCAN", "starting_structure": "a calculated one, made by putting other elements into a structure from the Materials Project or the Crystallography Open Database and relaxing it with the learned potential PET-OMat"}, "ground_state": {"method": "r²SCAN", "program": "dft", "energy_above_hull_meV_per_atom": 42, "magnetic_order": "none"}, "notes_on_the_results": {"notes": ["The Born charges, as means over directions and each element's atoms, are 3.84 for Sc, 2.68 for In and −3.26 for S. A line's dipole needn't follow from the mean Born charges, since their principal values run from 2.86 to 4.34 for Sc and from 2.05 to 3.94 for In.", "The remaining notes are on the crystal's structure and ground state.", "At its size, the gap in r²SCAN is typically 20 to 40% too narrow, by our tests, and can be under half the real one."]}, "run_times": {"this_property": ["r²SCAN DFPT Γ-point phonons, permittivity and Born charges with their ground state (8 atoms, 98 k-points, further k-points of its own for the field's response): 32 s on 16 vCPUs (Intel Xeon).", "r²SCAN DFPT Γ-point phonons with their ground state (8 atoms, 432 k-points): 49 s on 16 vCPUs (Intel Xeon).", "Together these used 22 vCPU-minutes."]}}